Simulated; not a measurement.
{"pair": "Cu–Kr", "atomic_numbers": [29, 36], "series": ["Short-range repulsion between Cu and another atom", "Short-range repulsion between Kr and another atom"], "about": "The energy of two neutral atoms as they're pushed together, over that of the separate atoms in the same method. It sets how an ion scatters and slows in plasma etching, sputtering and implantation. Each value is that of the lowest electronic state found with the nuclei at rest. A real collision can be too fast to stay in that state, and can eject electrons, and in a solid the neighbours change the last few eV.", "method": "All-electron calculations in PySCF, spin-unrestricted, with scalar relativity (spin-free X2C), Gaussian nuclei, density fitting and no spin–orbit coupling. The basis is Dyall's uncontracted all-electron triple-zeta one, to which we added even-tempered diffuse functions, and d and f functions in its gaps. It has no counterpoise correction. Of the functionals, r²SCAN is the main one, and only ωB97M-V has a term for dispersion.", "search": "At each distance r²SCAN searched the spins and the numbers of filled σ, π, δ and φ orbitals, in the like double-zeta basis, with real orbitals and the symmetry C2v. It moved one electron at a time, tried the neighbouring distances' configurations and orbitals, and tried opposite spins on the two atoms. The other methods ranked up to twelve of its configurations within 2 eV of its lowest, in that basis. Its own lowest few and each of theirs were then run in the triple-zeta basis, where each method gives its lowest. They all start from r²SCAN's orbitals, so they can miss a state that it puts higher or lacks, as where Hartree–Fock would part the two spins further, or slide into another of the same symmetry. No solution's stability was tested, so one may be a saddle point, and too high. For each free atom, up to eight within 2 eV were run in every method. A d-block atom was also run from every high-spin filling of its s and d orbitals, and of their hybrids. Under about 100 eV, Hartree–Fock then made a like search of its own for the pair, and gives the lower of its two results. MP2 and CCSD(T) weren't run on that search's states.", "correlated_methods": "CCSD(T) is unrestricted MP2 in the triple-zeta basis, plus the difference between CCSD(T) and MP2 in the double-zeta one, without its highest empty orbitals. For the pair it's the lowest over the configurations that are lowest in r²SCAN, ωB97M-V or MP2. A run with an amplitude over 0.6 has broken down, and isn't counted, for the pair or for an atom. CCSD(T) also needs the same Hartree–Fock determinant in both bases. So under 100 eV it isn't given where a jump in the difference between their MP2 correlation energies suggests otherwise, as at about 0.2% of points. MP2 and CCSD(T) correlate the outer 19 of the 65 electrons, and are given only at distances where a gap still lies between those and the rest. In MP2 tests of four heavy pairs that freeze shallow shells, that raised the repulsion by up to 4% at 20 to 110 eV, and by up to 16% at a few eV.", "formulas": "ZBL, Kr–C and Molière aren't calculations of this pair. They're the general screened Coulomb formulas that simulators of sputtering and implantation use, with the last two on Firsov's screening length, as in SDTrimSP's manual (Mutzke et al., report IPP 2019-02).", "numerical_checks": "A sample of 89 pairs was searched again, about twice as widely. Atoms with open d shells are the hardest to search, and there is one such atom in 39 of those pairs, and two in 14. Of the sample's 1845 distances, the second search was over 0.05 eV lower at 5 (at worst by 0.08 eV, for Mg–La at 2.2 Å, or 4% of its energy of 2.11 eV), and the first at 4 (at worst by 0.12 eV, for Br–Zr at 2 Å, or 7.1% of its energy of -1.67 eV). At 24 test geometries of 12 pairs, a much finer grid, exact integrals on the same density, and dropping fewer nearly dependent functions each moved r²SCAN's repulsion by at most 0.004 eV, and at most 0.7%.", "lab_check": "This sort of pair hasn't been checked against measurements, which we have only for pairs of noble gases. Pairs of noble gases missed our check against 26 curves of 14 pairs, which were fitted to the scattering of fast beams between 1954 and 1974, and mostly come from one review (Leonas, Sov. Phys. Usp. 15, 266 (1973)). At the middles of those curves, from 0.4 to 78 eV, r²SCAN's closest approach is off by a mean 5.4% (the mark was 5%, the signed mean is +3.7% and the worst 13%), CCSD(T)'s by 5.4% and the ZBL formula's by 9.7%. In its changes between pairs, of a mean 0.61 Å, r²SCAN is off by 21% (the mark was a third), with the right sign in 219 of the 222 over 0.1 Å.", "free_atoms_in_r²SCAN": {"Cu": {"spin": 1, "highest_filled_level_eV": -4.91}, "Kr": {"spin": 0, "highest_filled_level_eV": -9.65}}, "energies_eV": [{"distance_Å": 0.25, "r²SCAN": 10610.5, "LDA": 10589.0, "PBE0": 10604.6, "ωB97M-V": 10610.3, "Hartree–Fock": 10613.0, "ZBL": 10801.5, "Kr–C": 10636.9, "Molière": 10655.5}, {"distance_Å": 0.3, "r²SCAN": 6968.1, "LDA": 6951.1, "PBE0": 6963.6, "ωB97M-V": 6968.3, "Hartree–Fock": 6971.6, "ZBL": 6994.5, "Kr–C": 6935.6, "Molière": 7198.2}, {"distance_Å": 0.35, "r²SCAN": 4607.8, "LDA": 4595.4, "PBE0": 4604.5, "ωB97M-V": 4608.3, "Hartree–Fock": 4608.1, "MP2": 4611.5, "CCSD(T)": 4610.1, "ZBL": 4728.3, "Kr–C": 4709.5, "Molière": 5088.6}, {"distance_Å": 0.4, "r²SCAN": 3187.2, "LDA": 3177.4, "PBE0": 3184.9, "ωB97M-V": 3188.0, "Hartree–Fock": 3187.3, "MP2": 3190.7, "CCSD(T)": 3189.3, "ZBL": 3305.6, "Kr–C": 3298.7, "Molière": 3714.0}, {"distance_Å": 0.45, "r²SCAN": 2291.1, "LDA": 2282.2, "PBE0": 2290.4, "ωB97M-V": 2293.0, "Hartree–Fock": 2297.1, "MP2": 2296.2, "CCSD(T)": 2295.9, "ZBL": 2374.3, "Kr–C": 2368.8, "Molière": 2773.8}, {"distance_Å": 0.5, "r²SCAN": 1671.6, "LDA": 1663.5, "PBE0": 1670.6, "ωB97M-V": 1673.0, "Hartree–Fock": 1676.1, "MP2": 1676.3, "CCSD(T)": 1675.4, "ZBL": 1743.4, "Kr–C": 1736.5, "Molière": 2107.2}, {"distance_Å": 0.6, "r²SCAN": 936.5, "LDA": 931.1, "PBE0": 935.7, "ωB97M-V": 937.5, "Hartree–Fock": 937.6, "MP2": 939.9, "CCSD(T)": 938.7, "ZBL": 990.0, "Kr–C": 980.9, "Molière": 1260.4}, {"distance_Å": 0.7, "r²SCAN": 542.2, "LDA": 537.9, "PBE0": 542.2, "ωB97M-V": 543.5, "Hartree–Fock": 545.4, "MP2": 544.2, "CCSD(T)": 544.1, "ZBL": 592.4, "Kr–C": 583.6, "Molière": 779.1}, {"distance_Å": 0.8, "r²SCAN": 305.1, "LDA": 302.2, "PBE0": 305.2, "ωB97M-V": 306.1, "Hartree–Fock": 306.4, "MP2": 305.6, "CCSD(T)": 305.4, "ZBL": 368.5, "Kr–C": 361.0, "Molière": 492.5}, {"distance_Å": 0.9, "r²SCAN": 178.8, "LDA": 176.7, "PBE0": 179.1, "ωB97M-V": 179.8, "Hartree–Fock": 180.1, "MP2": 178.9, "CCSD(T)": 178.9, "ZBL": 236.2, "Kr–C": 230.0, "Molière": 316.5}, {"distance_Å": 1.0, "r²SCAN": 109.2, "LDA": 107.5, "PBE0": 109.6, "ωB97M-V": 110.1, "Hartree–Fock": 110.7, "MP2": 109.2, "CCSD(T)": 109.3, "ZBL": 155.2, "Kr–C": 149.8, "Molière": 205.9}, {"distance_Å": 1.1, "r²SCAN": 68.74, "LDA": 67.24, "PBE0": 69.12, "ωB97M-V": 69.57, "Hartree–Fock": 70.54, "MP2": 68.71, "CCSD(T)": 68.93, "ZBL": 104.1, "Kr–C": 99.3, "Molière": 135.4}, {"distance_Å": 1.2, "r²SCAN": 43.93, "LDA": 42.61, "PBE0": 44.33, "ωB97M-V": 44.7, "Hartree–Fock": 45.99, "MP2": 43.87, "CCSD(T)": 44.23, "ZBL": 71.18, "Kr–C": 66.68, "Molière": 89.75}, {"distance_Å": 1.3, "r²SCAN": 28.18, "LDA": 27.0, "PBE0": 28.59, "ωB97M-V": 28.88, "Hartree–Fock": 30.37, "MP2": 28.08, "CCSD(T)": 28.53, "ZBL": 49.48, "Kr–C": 45.25, "Molière": 59.92}, {"distance_Å": 1.4, "r²SCAN": 18.01, "LDA": 16.96, "PBE0": 18.41, "ωB97M-V": 18.64, "Hartree–Fock": 20.21, "MP2": 17.89, "CCSD(T)": 18.38, "ZBL": 34.93, "Kr–C": 30.96, "Molière": 40.24}, {"distance_Å": 1.5, "r²SCAN": 11.42, "LDA": 10.5, "PBE0": 11.81, "ωB97M-V": 11.99, "Hartree–Fock": 13.55, "MP2": 11.31, "CCSD(T)": 11.79, "ZBL": 25.01, "Kr–C": 21.33, "Molière": 27.16}, {"distance_Å": 1.6, "r²SCAN": 7.175, "LDA": 6.373, "PBE0": 7.549, "ωB97M-V": 7.68, "Hartree–Fock": 9.167, "MP2": 7.101, "CCSD(T)": 7.524, "ZBL": 18.14, "Kr–C": 14.77, "Molière": 18.41}, {"distance_Å": 1.8, "r²SCAN": 2.745, "LDA": 2.135, "PBE0": 3.076, "ωB97M-V": 3.13, "Hartree–Fock": 4.401, "MP2": 2.776, "CCSD(T)": 3.051, "ZBL": 9.881, "Kr–C": 7.182, "Molière": 8.561}, {"distance_Å": 2.0, "r²SCAN": 1.003, "LDA": 0.537, "PBE0": 1.284, "ωB97M-V": 1.291, "Hartree–Fock": 2.331, "MP2": 1.135, "CCSD(T)": 1.271, "ZBL": 5.598, "Kr–C": 3.541, "Molière": 4.03}, {"distance_Å": 2.2, "r²SCAN": 0.344, "LDA": -0.013, "PBE0": 0.575, "ωB97M-V": 0.556, "Hartree–Fock": 1.401, "MP2": 0.527, "CCSD(T)": 0.575, "ZBL": 3.273, "Kr–C": 1.765, "Molière": 1.916}, {"distance_Å": 2.4, "r²SCAN": 0.104, "LDA": -0.171, "PBE0": 0.285, "ωB97M-V": 0.253, "Hartree–Fock": 0.95, "MP2": 0.286, "CCSD(T)": 0.294, "ZBL": 1.962, "Kr–C": 0.887, "Molière": 0.919}, {"distance_Å": 2.6, "r²SCAN": 0.018, "LDA": -0.194, "PBE0": 0.154, "ωB97M-V": 0.118, "Hartree–Fock": 0.707, "MP2": 0.17, "CCSD(T)": 0.165, "ZBL": 1.199, "Kr–C": 0.449, "Molière": 0.443}], "closest_approach": {"about": "The turning point of a head-on collision with that energy in the centre-of-mass frame, by interpolating each method's energies.", "values": [{"energy_eV": 1, "distance_Å": {"r²SCAN": 2.0, "LDA": 1.918, "PBE0": 2.06, "ωB97M-V": 2.059, "Hartree–Fock": 2.37, "MP2": 2.031, "CCSD(T)": 2.058, "ZBL": 2.675, "Kr–C": 2.365, "Molière": 2.377}, "formulas'_errors_in_%_of_r²SCAN's_distance": {"ZBL": 33.7, "Kr–C": 18.2, "Molière": 18.8}, "of_the_methods_but_Hartree–Fock": {"spread_in_%_of_r²SCAN's_distance": 7.1, "against_ZBL": "all stop the atoms closer together"}}, {"energy_eV": 3, "distance_Å": {"r²SCAN": 1.782, "LDA": 1.74, "PBE0": 1.806, "ωB97M-V": 1.81, "Hartree–Fock": 1.916, "MP2": 1.783, "CCSD(T)": 1.804, "ZBL": 2.233, "Kr–C": 2.047, "Molière": 2.079}, "formulas'_errors_in_%_of_r²SCAN's_distance": {"ZBL": 25.3, "Kr–C": 14.9, "Molière": 16.7}, "of_the_methods_but_Hartree–Fock": {"spread_in_%_of_r²SCAN's_distance": 3.9, "against_ZBL": "all stop the atoms closer together"}}, {"energy_eV": 10, "distance_Å": {"r²SCAN": 1.529, "LDA": 1.51, "PBE0": 1.537, "ωB97M-V": 1.541, "Hartree–Fock": 1.577, "MP2": 1.527, "CCSD(T)": 1.537, "ZBL": 1.796, "Kr–C": 1.708, "Molière": 1.759}, "formulas'_errors_in_%_of_r²SCAN's_distance": {"ZBL": 17.5, "Kr–C": 11.7, "Molière": 15.1}, "of_the_methods_but_Hartree–Fock": {"spread_in_%_of_r²SCAN's_distance": 2.0, "against_ZBL": "all stop the atoms closer together"}}, {"energy_eV": 30, "distance_Å": {"r²SCAN": 1.286, "LDA": 1.277, "PBE0": 1.289, "ωB97M-V": 1.291, "Hartree–Fock": 1.303, "MP2": 1.285, "CCSD(T)": 1.289, "ZBL": 1.445, "Kr–C": 1.408, "Molière": 1.475}, "formulas'_errors_in_%_of_r²SCAN's_distance": {"ZBL": 12.4, "Kr–C": 9.5, "Molière": 14.7}, "of_the_methods_but_Hartree–Fock": {"spread_in_%_of_r²SCAN's_distance": 1.1, "against_ZBL": "all stop the atoms closer together"}}, {"energy_eV": 100, "distance_Å": {"r²SCAN": 1.019, "LDA": 1.015, "PBE0": 1.019, "ωB97M-V": 1.021, "Hartree–Fock": 1.022, "MP2": 1.019, "CCSD(T)": 1.019, "ZBL": 1.11, "Kr–C": 1.098, "Molière": 1.174}, "formulas'_errors_in_%_of_r²SCAN's_distance": {"ZBL": 9.0, "Kr–C": 7.8, "Molière": 15.2}, "of_the_methods_but_Hartree–Fock": {"spread_in_%_of_r²SCAN's_distance": 0.5, "against_ZBL": "all stop the atoms closer together"}}, {"energy_eV": 300, "distance_Å": {"r²SCAN": 0.803, "LDA": 0.801, "PBE0": 0.803, "ωB97M-V": 0.804, "Hartree–Fock": 0.804, "MP2": 0.803, "CCSD(T)": 0.803, "ZBL": 0.845, "Kr–C": 0.84, "Molière": 0.912}, "formulas'_errors_in_%_of_r²SCAN's_distance": {"ZBL": 5.3, "Kr–C": 4.7, "Molière": 13.6}, "of_the_methods_but_Hartree–Fock": {"spread_in_%_of_r²SCAN's_distance": 0.3, "against_ZBL": "all stop the atoms closer together"}}, {"energy_eV": 1000, "distance_Å": {"r²SCAN": 0.588, "LDA": 0.587, "PBE0": 0.588, "ωB97M-V": 0.588, "Hartree–Fock": 0.588, "MP2": 0.589, "CCSD(T)": 0.589, "ZBL": 0.598, "Kr–C": 0.596, "Molière": 0.647}, "formulas'_errors_in_%_of_r²SCAN's_distance": {"ZBL": 1.7, "Kr–C": 1.4, "Molière": 10.1}, "of_the_methods_but_Hartree–Fock": {"spread_in_%_of_r²SCAN's_distance": 0.3, "against_ZBL": "all stop the atoms closer together"}}, {"energy_eV": 3000, "distance_Å": {"r²SCAN": 0.4088, "LDA": 0.4084, "PBE0": 0.4087, "ωB97M-V": 0.4089, "Hartree–Fock": 0.4089, "MP2": 0.409, "CCSD(T)": 0.4089, "ZBL": 0.4143, "Kr–C": 0.414, "Molière": 0.4362}, "formulas'_errors_in_%_of_r²SCAN's_distance": {"ZBL": 1.3, "Kr–C": 1.3, "Molière": 6.7}, "of_the_methods_but_Hartree–Fock": {"spread_in_%_of_r²SCAN's_distance": 0.2, "against_ZBL": "all stop the atoms closer together"}}]}, "momentum_transfer_cross_section": {"about": "The classical scattering integral of 1 − cos θ over the impact area, at that energy in the centre-of-mass frame, by our own quadrature. A calculated curve counts only where it's positive, so the pair's attraction is left out. The nuclear stopping is the energy that the moving atom loses to one at rest, integrated over the impact area, and so is that area times half its loss in a head-on collision. It's for the elements' mean masses, and leaves out electronic stopping.", "values": [{"energy_eV": 100, "area_Å²": {"r²SCAN": 3.77, "LDA": 3.75, "PBE0": 3.78, "ωB97M-V": 3.79, "MP2": 3.77, "CCSD(T)": 3.77, "ZBL": 4.55, "Kr–C": 4.42, "Molière": 4.98}, "formulas'_errors_in_%_of_r²SCAN's_area": {"ZBL": 20.5, "Kr–C": 17.3, "Molière": 32.0}, "nuclear_stopping": {"Cu on Kr": {"energy_in_the_laboratory_eV": 176, "eV_Å²": {"r²SCAN": 325.0, "ZBL": 392.0}}, "Kr on Cu": {"energy_in_the_laboratory_eV": 232, "eV_Å²": {"r²SCAN": 429.0, "ZBL": 517.0}}}}, {"energy_eV": 300, "area_Å²": {"r²SCAN": 2.37, "LDA": 2.36, "PBE0": 2.37, "ωB97M-V": 2.38, "MP2": 2.37, "CCSD(T)": 2.37, "ZBL": 2.71, "Kr–C": 2.68, "Molière": 3.12}, "formulas'_errors_in_%_of_r²SCAN's_area": {"ZBL": 14.1, "Kr–C": 12.7, "Molière": 31.4}, "nuclear_stopping": {"Cu on Kr": {"energy_in_the_laboratory_eV": 527, "eV_Å²": {"r²SCAN": 614.0, "ZBL": 701.0}}, "Kr on Cu": {"energy_in_the_laboratory_eV": 696, "eV_Å²": {"r²SCAN": 810.0, "ZBL": 924.0}}}}, {"energy_eV": 1000, "area_Å²": {"r²SCAN": 1.35, "LDA": 1.34, "PBE0": 1.35, "ωB97M-V": 1.35, "MP2": 1.35, "CCSD(T)": 1.35, "ZBL": 1.41, "Kr–C": 1.4, "Molière": 1.66}, "formulas'_errors_in_%_of_r²SCAN's_area": {"ZBL": 5.0, "Kr–C": 4.2, "Molière": 23.7}, "nuclear_stopping": {"Cu on Kr": {"energy_in_the_laboratory_eV": 1758, "eV_Å²": {"r²SCAN": 1160.0, "ZBL": 1220.0}}, "Kr on Cu": {"energy_in_the_laboratory_eV": 2319, "eV_Å²": {"r²SCAN": 1530.0, "ZBL": 1610.0}}}}, {"energy_eV": 3000, "area_Å²": {"r²SCAN": 0.693, "LDA": 0.691, "PBE0": 0.692, "ωB97M-V": 0.693, "MP2": 0.694, "CCSD(T)": 0.694, "ZBL": 0.709, "Kr–C": 0.708, "Molière": 0.814}, "formulas'_errors_in_%_of_r²SCAN's_area": {"ZBL": 2.4, "Kr–C": 2.2, "Molière": 17.5}, "nuclear_stopping": {"Cu on Kr": {"energy_in_the_laboratory_eV": 5275, "eV_Å²": {"r²SCAN": 1790.0, "ZBL": 1840.0}}, "Kr on Cu": {"energy_in_the_laboratory_eV": 6956, "eV_Å²": {"r²SCAN": 2360.0, "ZBL": 2420.0}}}}]}, "electronic_states": {"about": "In r²SCAN. The screening is the energy as a share of the bare nuclei's repulsion. The spin is the excess of electrons with one spin over those with the other, or 2S. Where S² is well over S(S + 1), the determinant mixes several spin states, and its spin needn't be the true ground state's. Other methods' spins are given where their lowest configuration's differs. A dipole is positive if the second atom's end is. The next configuration's energy is over the lowest's, and is given only where one that was run lies within 1 eV. It has to differ in its numbers of σ, π, δ or φ electrons, or of doubly filled orbitals.", "values": [{"distance_Å": 0.25, "screening": 0.176, "electrons": "26 σ, 27 π, 12 δ", "spin": 1, "S²": 0.76, "highest_filled_level_eV": -2.05, "dipole_D": 6.42, "spin_in_other_methods": {"Hartree–Fock": 3}, "next_configuration_eV": 0.45, "starts_tried": 12}, {"distance_Å": 0.3, "screening": 0.139, "electrons": "28 σ, 25 π, 12 δ", "spin": 1, "S²": 0.75, "highest_filled_level_eV": -2.79, "dipole_D": 2.94, "starts_tried": 8}, {"distance_Å": 0.35, "screening": 0.107, "electrons": "28 σ, 25 π, 12 δ", "spin": 1, "S²": 0.76, "highest_filled_level_eV": -3.54, "dipole_D": 3.01, "starts_tried": 14}, {"distance_Å": 0.4, "screening": 0.0848, "electrons": "28 σ, 25 π, 12 δ", "spin": 1, "S²": 0.76, "highest_filled_level_eV": -4.65, "dipole_D": 2.89, "spin_in_other_methods": {"Hartree–Fock": 3}, "next_configuration_eV": 0.14, "starts_tried": 22}, {"distance_Å": 0.45, "screening": 0.0686, "electrons": "27 σ, 28 π, 10 δ", "spin": 3, "S²": 3.75, "highest_filled_level_eV": -4.95, "dipole_D": 3.94, "next_configuration_eV": 0.95, "starts_tried": 20}, {"distance_Å": 0.5, "screening": 0.0556, "electrons": "28 σ, 28 π, 9 δ", "spin": 1, "S²": 0.76, "highest_filled_level_eV": -3.46, "dipole_D": 1.9, "next_configuration_eV": 0.09, "starts_tried": 21}, {"distance_Å": 0.6, "screening": 0.0374, "electrons": "28 σ, 28 π, 9 δ", "spin": 1, "S²": 0.76, "highest_filled_level_eV": -2.34, "dipole_D": 1.45, "next_configuration_eV": 0.28, "starts_tried": 21}, {"distance_Å": 0.7, "screening": 0.0252, "electrons": "29 σ, 28 π, 8 δ", "spin": 1, "S²": 0.77, "highest_filled_level_eV": -2.53, "dipole_D": 0.77, "starts_tried": 10}, {"distance_Å": 0.8, "screening": 0.0162, "electrons": "29 σ, 28 π, 8 δ", "spin": 1, "S²": 0.75, "highest_filled_level_eV": -2.53, "dipole_D": 0.96, "starts_tried": 7}, {"distance_Å": 0.9, "screening": 0.0107, "electrons": "29 σ, 28 π, 8 δ", "spin": 1, "S²": 0.75, "highest_filled_level_eV": -2.78, "dipole_D": 1.77, "starts_tried": 6}, {"distance_Å": 1.0, "screening": 0.00727, "electrons": "29 σ, 28 π, 8 δ", "spin": 1, "S²": 0.75, "highest_filled_level_eV": -3.07, "dipole_D": 2.06, "starts_tried": 6}, {"distance_Å": 1.1, "screening": 0.00503, "electrons": "29 σ, 28 π, 8 δ", "spin": 1, "S²": 0.75, "highest_filled_level_eV": -3.3, "dipole_D": 2.19, "starts_tried": 6}, {"distance_Å": 1.2, "screening": 0.00351, "electrons": "29 σ, 28 π, 8 δ", "spin": 1, "S²": 0.75, "highest_filled_level_eV": -3.44, "dipole_D": 2.32, "starts_tried": 6}, {"distance_Å": 1.3, "screening": 0.00244, "electrons": "29 σ, 28 π, 8 δ", "spin": 1, "S²": 0.75, "highest_filled_level_eV": -3.53, "dipole_D": 2.48, "starts_tried": 6}, {"distance_Å": 1.4, "screening": 0.00168, "electrons": "29 σ, 28 π, 8 δ", "spin": 1, "S²": 0.75, "highest_filled_level_eV": -3.58, "dipole_D": 2.66, "starts_tried": 6}, {"distance_Å": 1.5, "screening": 0.00114, "electrons": "29 σ, 28 π, 8 δ", "spin": 1, "S²": 0.75, "highest_filled_level_eV": -3.62, "dipole_D": 2.83, "starts_tried": 6}, {"distance_Å": 1.6, "screening": 0.000764, "electrons": "29 σ, 28 π, 8 δ", "spin": 1, "S²": 0.75, "highest_filled_level_eV": -3.66, "dipole_D": 2.97, "starts_tried": 6}, {"distance_Å": 1.8, "screening": 0.000329, "electrons": "29 σ, 28 π, 8 δ", "spin": 1, "S²": 0.75, "highest_filled_level_eV": -3.77, "dipole_D": 3.11, "starts_tried": 6}, {"distance_Å": 2.0, "screening": 0.000133, "electrons": "29 σ, 28 π, 8 δ", "spin": 1, "S²": 0.76, "highest_filled_level_eV": -3.94, "dipole_D": 3.04, "starts_tried": 9}, {"distance_Å": 2.2, "screening": 5.03e-05, "electrons": "29 σ, 28 π, 8 δ", "spin": 1, "S²": 0.75, "highest_filled_level_eV": -4.14, "dipole_D": 2.77, "starts_tried": 9}, {"distance_Å": 2.4, "screening": 1.65e-05, "electrons": "29 σ, 28 π, 8 δ", "spin": 1, "S²": 0.75, "highest_filled_level_eV": -4.36, "dipole_D": 2.37, "starts_tried": 9}, {"distance_Å": 2.6, "screening": 3.11e-06, "electrons": "29 σ, 28 π, 8 δ", "spin": 1, "S²": 0.75, "highest_filled_level_eV": -4.57, "dipole_D": 1.93, "starts_tried": 8}]}, "convergence_with_the_basis": [{"distance_Å": 0.4, "r²SCAN_eV": {"double_zeta": 3232.0, "triple_zeta": 3187.2, "quadruple_zeta": 3184.7}, "triple_over_quadruple_in_%": 0.1}, {"distance_Å": 0.8, "r²SCAN_eV": {"double_zeta": 307.1, "triple_zeta": 305.1, "quadruple_zeta": 304.7}, "triple_over_quadruple_in_%": 0.1}, {"distance_Å": 1.3, "r²SCAN_eV": {"double_zeta": 28.5, "triple_zeta": 28.18, "quadruple_zeta": 28.07}, "triple_over_quadruple_in_%": 0.4}, {"distance_Å": 1.8, "r²SCAN_eV": {"double_zeta": 2.794, "triple_zeta": 2.745, "quadruple_zeta": 2.713}, "triple_over_quadruple_in_%": 1.2}], "against_VASP": {"about": "How close VASP's PAW files can come. These are other runs than those above: r²SCAN without spin and with Fermi smearing of 0.3 eV, for the pair and its atoms, so that both codes treat spin and occupations alike. The values are free energies. VASP had its PBE-made files, a cubic box of 11 Å and the stated cutoff. Its error is against PySCF with all electrons, and includes those of its frozen cores, its overlapping spheres, its cutoff and its box, and that of PySCF's basis. The box's reached 3.5% in tests with Cs, at 3 eV. VASP's error is given as a percentage only where the all-electron repulsion is over 3 eV. A null is a run that didn't converge or finish, as VASP's may not where its spheres overlap far.", "values": [{"distance_Å": 0.9, "all_electrons_eV": 178.8, "VASP_eV": {"Cu and Kr at 400 eV": 179.9, "Cu_pv and Kr at 400 eV": 203.1, "Cu_sv_GW and Kr_GW at 900 eV": 134.0}, "error_in_%": {"Cu and Kr at 400 eV": 0.6, "Cu_pv and Kr at 400 eV": 13.6, "Cu_sv_GW and Kr_GW at 900 eV": -25.1}}, {"distance_Å": 1.0, "all_electrons_eV": 109.3, "VASP_eV": {"Cu and Kr at 400 eV": 121.3, "Cu_pv and Kr at 400 eV": 131.4, "Cu_sv_GW and Kr_GW at 900 eV": 81.14}, "error_in_%": {"Cu and Kr at 400 eV": 10.9, "Cu_pv and Kr at 400 eV": 20.3, "Cu_sv_GW and Kr_GW at 900 eV": -25.8}}, {"distance_Å": 1.1, "all_electrons_eV": 68.86, "VASP_eV": {"Cu and Kr at 400 eV": 80.16, "Cu_pv and Kr at 400 eV": 84.22, "Cu_sv_GW and Kr_GW at 900 eV": 53.65}, "error_in_%": {"Cu and Kr at 400 eV": 16.4, "Cu_pv and Kr at 400 eV": 22.3, "Cu_sv_GW and Kr_GW at 900 eV": -22.1}}, {"distance_Å": 1.2, "all_electrons_eV": 44.08, "VASP_eV": {"Cu and Kr at 400 eV": 51.59, "Cu_pv and Kr at 400 eV": 53.06, "Cu_sv_GW and Kr_GW at 900 eV": 37.68}, "error_in_%": {"Cu and Kr at 400 eV": 17.0, "Cu_pv and Kr at 400 eV": 20.4, "Cu_sv_GW and Kr_GW at 900 eV": -14.5}}, {"distance_Å": 1.3, "all_electrons_eV": 28.35, "VASP_eV": {"Cu and Kr at 400 eV": 32.45, "Cu_pv and Kr at 400 eV": 32.93, "Cu_sv_GW and Kr_GW at 900 eV": 26.77}, "error_in_%": {"Cu and Kr at 400 eV": 14.5, "Cu_pv and Kr at 400 eV": 16.2, "Cu_sv_GW and Kr_GW at 900 eV": -5.6}}, {"distance_Å": 1.4, "all_electrons_eV": 18.19, "VASP_eV": {"Cu and Kr at 400 eV": 20.16, "Cu_pv and Kr at 400 eV": 20.31, "Cu_sv_GW and Kr_GW at 900 eV": 18.54}, "error_in_%": {"Cu and Kr at 400 eV": 10.9, "Cu_pv and Kr at 400 eV": 11.6, "Cu_sv_GW and Kr_GW at 900 eV": 1.9}}, {"distance_Å": 1.5, "all_electrons_eV": 11.6, "VASP_eV": {"Cu and Kr at 400 eV": 12.51, "Cu_pv and Kr at 400 eV": 12.58, "Cu_sv_GW and Kr_GW at 900 eV": 12.31}, "error_in_%": {"Cu and Kr at 400 eV": 7.8, "Cu_pv and Kr at 400 eV": 8.4, "Cu_sv_GW and Kr_GW at 900 eV": 6.1}}, {"distance_Å": 1.6, "all_electrons_eV": 7.352, "VASP_eV": {"Cu and Kr at 400 eV": 7.798, "Cu_pv and Kr at 400 eV": 7.833, "Cu_sv_GW and Kr_GW at 900 eV": 7.837}, "error_in_%": {"Cu and Kr at 400 eV": 6.1, "Cu_pv and Kr at 400 eV": 6.5, "Cu_sv_GW and Kr_GW at 900 eV": 6.6}}, {"distance_Å": 1.8, "all_electrons_eV": 2.904, "VASP_eV": {"Cu and Kr at 400 eV": 3.054, "Cu_pv and Kr at 400 eV": 3.045, "Cu_sv_GW and Kr_GW at 900 eV": 2.957}}, {"distance_Å": 2.0, "all_electrons_eV": 1.136, "VASP_eV": {"Cu and Kr at 400 eV": 1.19, "Cu_pv and Kr at 400 eV": 1.185, "Cu_sv_GW and Kr_GW at 900 eV": 1.121}}, {"distance_Å": 2.2, "all_electrons_eV": 0.451, "VASP_eV": {"Cu and Kr at 400 eV": 0.474, "Cu_pv and Kr at 400 eV": 0.47, "Cu_sv_GW and Kr_GW at 900 eV": 0.435}}]}, "run_times": ["a free atom's levels in PySCF, in r²SCAN and then Hartree–Fock, to choose its frozen core, 2 runs (1 atoms): 3 s each on 16 vCPUs (AMD EPYC, Intel Xeon).", "all-electron runs of a free atom in PySCF: a search of its configurations in r²SCAN, and then LDA, PBE0, ωB97M-V, Hartree–Fock, MP2 and CCSD(T), 2 runs (1 atoms): 24 to 44 s each on 16 vCPUs (AMD EPYC, Intel Xeon).", "all-electron runs of the pair at each distance in PySCF: a search of its configurations in r²SCAN, and then LDA, PBE0, ωB97M-V, Hartree–Fock, MP2 and CCSD(T) (2 atoms): 1,874 s on 32 vCPUs (AMD EPYC).", "a search of the pair's configurations, in all-electron Hartree–Fock in PySCF (2 atoms): 532 s on 16 vCPUs (AMD EPYC).", "all-electron runs of a free atom in PySCF, from each high-spin filling of its s and d orbitals: r²SCAN, LDA, PBE0, ωB97M-V, Hartree–Fock, MP2 and CCSD(T) (1 atoms): 27 s on 16 vCPUs (AMD EPYC).", "all-electron r²SCAN single points without spin in PySCF, of the pair and its atoms (2 atoms): 144 s on 16 vCPUs (AMD EPYC)."]}